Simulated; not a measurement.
{"formula": "Al4GeO8", "space_group": "C2/m", "property": "point defect", "of": {"defect": "Ge vacancy"}, "method": {"name": "HSE06 supercell at one k-point, with the atoms held where r²SCAN left them after a search in PBEsol, and corrected for its size", "program": "VASP 6.6.1, with our DFT code for the band gap and the permittivities, and pydefect 0.10.1 for the correction", "known_error": "This sort of defect wasn't checked systematically, but donors' levels deeper than 0.1 eV were 0.3 eV from measured ones on average, and anion vacancies' 0.5 eV; it binds localised holes less deeply than our study in r²SCAN, by up to 2 eV in the widest gaps."}, "notes": ["Charges from +2 to −4 were calculated, in a supercell of 104 atoms whose images lie 10.8 Å apart. There, at one mean-value k-point, away from Γ, VASP relaxed 61 defect structures with PBEsol, and then, with r²SCAN, the best at each charge that the defect held. A relaxation stops, often at its first step in the second functional, once it is predicted to gain under 4 meV more in the first or 8 meV in the second, and that gain is counted. One that runs out of steps may have up to 50 meV left. The size correction (after Kumagai and Oba) uses a static permittivity of 7.5 to 9.0 by axis.", "The remaining notes are on the crystal's structure and ground state.", "The gap in r²SCAN is typically 20 to 30% too narrow, by our tests."], "caution": "Some of these results are doubtful; see the notes after them.", "values": {"stable_charges": null, "transition_levels": null}, "structure": {"cell": {"a": 11.731, "b": 2.911, "c": 9.144, "beta": 124.61}, "sites": [["Al", "4i", 0.2396, 0, 0.6357], ["Al", "4i", 0.4622, 0, 0.2856], ["Ge", "2a", 0, 0, 0], ["O", "4i", 0.1072, 0, 0.69], ["O", "4i", 0.1651, 0, 0.2205], ["O", "4i", 0.3557, 0, 0.5403], ["O", "4i", 0.4386, 0, 0.0773]], "relaxed_in": "r²SCAN", "starting_structure": "a calculated one, made by putting other elements into a structure from the Materials Project or the Crystallography Open Database and relaxing it with the learned potential PET-OMat"}, "ground_state": {"method": "r²SCAN", "program": "our DFT code", "energy_above_hull_meV_per_atom": 16, "magnetic_order": "none"}, "notes_on_the_results": {"notes": ["VASP then ran HSE06 on seven of the defect's structures and on the perfect cell, with the atoms held. Those are the states that were stable in r²SCAN or might become so, and the hybrid hasn't tested any other charge. The valence-band top is the perfect cell's highest level, moved by r²SCAN's step from its k-point to the true top, and the gap of 5.9 eV is HSE06's by our DFT code.", "Its levels in HSE06 aren't settled, since not every run finished soundly.", "Counting from the valence-band top, the study from r²SCAN's energies, in the same gap, has (+2/+1) at 0.46 eV; (+1/−1) at 1.89 eV; (−1/−2) at 2.28 eV; (−2/−3) unsettled at 2.68 eV; (−3/−4) at 4.46 eV. That study's energy at a charge of −3 isn't plain r²SCAN's, whose self-interaction tends to spread a carrier. The trapped hole's energy is taken from its orbital, as calculated in the same structure without that carrier.", "These further numbers aren't settled. By HSE06's own states, at +2, +1, 0, −2, −3 and −4, (+1/0) lies 1.78 eV above the valence-band top, (0/−2) lies 1.94 eV above the valence-band top, (−2/−3) lies 2.65 eV below the conduction-band bottom and (−3/−4) lies 2.36 eV below the conduction-band bottom."]}, "run_times": {"this_property": ["Our DFT code, r²SCAN single point (13 atoms, 80 k-points): 5 s on 4 vCPUs (Intel Xeon).", "Our DFT code, HSE06 single point with band energies (13 atoms, 48 k-points, bands at 1 k-point): 23 s on 16 vCPUs (Intel Xeon).", "Our DFT code, r²SCAN single point with band energies (13 atoms, 144 k-points, bands at 4 k-points): 9 s on 4 vCPUs (Intel Xeon Platinum 8488C).", "Our DFT code, r²SCAN DFPT Γ-point phonons, permittivity and Born charges with their ground state (13 atoms, 80 k-points, further k-points of its own for the field's response): 13 s on 16 vCPUs (AMD EPYC).", "pydefect, finite-size charge corrections, 66 runs: 1 to 5 s each on 4 vCPUs, summing to 2.3 min.", "Its runs, timed or not, include those on the perfect crystal, and the semilocal search for the defect's structures."]}}